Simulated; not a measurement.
{"formula": "Zr2RhZn", "space_group": "Amm2", "property": "relaxed structure and formation energy", "method": {"name": "r²SCAN", "program": "dft", "known_error": "On alloys and other crystals with few anions or none in our tests, it missed measured formation enthalpies by 0.05 eV per atom and volumes by 1.5% on average. Its competing phases and elements may have used any of our builds. Put on one zero, their energies agreed within 0.13 meV per atom in nine of ten, but about one magnetic run in fifty ended in another state."}, "notes": ["A learned potential took the relaxation's first steps, and DFT finished it. No distortion of lower symmetry was looked for, except any that an order of spins or orbitals brings, so the crystal may be unstable against one.", "The hull is built from a list of measured and predicted phases of these elements, in the same method. Most of those were relaxed by a learned potential and then loosely by DFT, which in a few left the potential's cell as it was.", "In our tests the cohesive energies of 22 transition metals missed by 0.4 eV per atom on average, and a compound carries its elements' errors in proportion.", "The states at the Fermi level are averaged over about 0.1 eV.", "A label such as Zr1 counts that element's sites, in the structure's order.", "The formation energy is relative to ω-Zr (lower in r²SCAN than its usual form), fcc Rh and hcp Zn.", "Our list of phases has no other structure of this formula, so none was compared."], "values": {"formation_energy_eV_per_atom": -0.549, "energy_above_hull_meV_per_atom": 48, "cohesive_energy_eV_per_atom": 5.12, "band_gap_eV": 0.0, "states_at_fermi_level_per_eV_per_atom": 0.7, "unenhanced_sommerfeld_coefficient_mJ_per_K2_per_mol_of_atoms": 1.66, "density_g_per_cm3": 7.87, "volume_Å3_per_atom": 18.5, "magnetic_order": "none", "dimensions_of_bonding": 3, "is_polar": true, "nearest_neighbours_Å": {"Rh–Zn": 2.71, "Zr–Rh": 2.74}, "neighbours": {"Zr1": "3 Rh (1 at 2.74 and 2 at 2.97 Å), 4 Zn at 2.80 Å and 6 Zr (2 at 3.41 and 4 at 3.47 Å)", "Zr2": "4 Rh at 2.77 Å, 3 Zn (2 at 2.86 and 1 at 2.87 Å) and 6 Zr (2 at 3.41 and 4 at 3.47 Å)", "Rh": "2 Zn at 2.71 Å and 7 Zr (1 at 2.74, 4 at 2.77 and 2 at 2.97 Å)", "Zn": "2 Rh at 2.71 Å and 7 Zr (4 at 2.80, 2 at 2.86 and 1 at 2.87 Å)"}, "shortest_distances_of_other_pairs_Å": {"Rh–Rh": 3.41, "Zn–Zn": 3.41}, "lowest_mixture_of_other_formulas": [{"formula": "ZrRh", "space_group": "Pnma", "share_of_atoms": 0.5, "formation_energy_eV_per_atom": -0.871, "structure_is_from": "the Materials Project"}, {"formula": "ZrZn", "space_group": "Pm-3m", "share_of_atoms": 0.5, "formation_energy_eV_per_atom": -0.322, "structure_is_from": "the Materials Project"}], "energy_above_that_mixture_meV_per_atom": 48}, "structure": {"cell": {"a": 4.199, "b": 3.411, "c": 10.336}, "sites": [["Zr", "2a", 0, 0, 0], ["Zr", "2b", 0.5, 0, 0.2904], ["Rh", "2a", 0, 0, 0.7347], ["Zn", "2b", 0.5, 0, 0.5682]], "relaxed_in": "r²SCAN", "before_relaxation": {"source": "a calculated one from the Alexandria database", "space_group": "Amm2", "cell": {"a": 4.275, "b": 3.395, "c": 10.351}, "sites": [["Zr", "2a", 0, 0, 0], ["Zr", "2b", 0.5, 0, 0.2943], ["Rh", "2a", 0, 0, 0.7339], ["Zn", "2b", 0.5, 0, 0.57]]}}, "notes_on_the_results": {"notes": ["No lower state came from starting with parallel or opposed spins."]}, "run_times": {"relaxation_and_ground_state": ["The learned potential PET-MAD, first guess at the structure, which DFT may not use (4 atoms): 15 s on 4 vCPUs (Intel Xeon).", "r²SCAN single point, 12 runs: from 6 s (4 atoms, 640 k-points, light settings) to 49 s (8 atoms, 240 k-points, spin-polarised, light settings) on 4 vCPUs, summing to 4.0 min.", "r²SCAN single point (8 atoms, 270 k-points, spin-polarised, light settings): 8 s on 16 vCPUs (AMD EPYC).", "r²SCAN relaxation (4 atoms, 540 k-points, 7 steps): 30 s on 4 vCPUs (Intel Xeon).", "r²SCAN relaxation (4 atoms, 3,000 k-points, 5 steps): 10 s on 16 vCPUs (AMD EPYC).", "r²SCAN single point with band energies (4 atoms, 576 k-points, bands at 490 k-points): 35 s on 4 vCPUs (Intel Xeon).", "Together these used 26 vCPU-minutes."]}}